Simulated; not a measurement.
{"formula": "CsRhAs", "space_group": "P4/nmm", "property": "band gap", "method": {"name": "HSE06, without phonons or spin–orbit coupling", "program": "dft", "known_error": "In our tests HSE06 closed several narrow gaps, of up to 0.3 eV, and an optical one of 0.75 eV. A zero can also be false where the real crystal has a lower symmetry."}, "caution": "The crystal's structure or ground state is in some doubt; see the notes after the results.", "structure": {"origin_choice": 2, "cell": {"a": 4.044, "c": 11.978}, "sites": [["Cs", "2c", 0.25, 0.25, 0.2878], ["Rh", "2a", 0.75, 0.25, 0], ["As", "2c", 0.25, 0.25, 0.887]], "relaxed_in": "r²SCAN+rVV10", "starting_structure": "a calculated one from the Alexandria database"}, "values": {"band_gap_eV": 0.0}, "ground_state": {"method": "r²SCAN+rVV10", "program": "dft", "energy_above_hull_meV_per_atom": 0, "band_gap_eV": 0.0, "magnetic_order": "ferromagnetic", "kind_of_order_is_decided_in_this_method": false}, "notes_on_the_results": {"notes": ["Neither spin has a gap at the Fermi level in HSE06.", "The remaining notes are on the crystal's structure and ground state.", "The magnetic order is undecided, since a rougher run with opposed spins, which are slight within the atomic spheres, ended near or below parallel spins and wasn't followed up. DFT often gives a metal weak moments that the real one lacks, so this one's may not be real."]}, "run_times": {"this_property": ["HSE06 single point with band energies (6 atoms, 147 k-points, bands at 9 k-points, spin-polarised): 1.7 min on 16 vCPUs (Intel Xeon)."]}}